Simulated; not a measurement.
{"film": "Al3Ti", "face": "Al₃Ti(110)", "precursor": "TiF4", "co_reactants": ["AlH3(N(CH3)3)"], "about": "A calculated cycle of thermal atomic layer deposition (ALD), in growth on one face of the film itself, so it says nothing of nucleation on another material. Its values are calculated, and use a measurement only where they say so. The precursor and the process may never have been tried, and volatility wasn't calculated. * marks an adsorbed species, (g) a gas and (s) a solid. Formulas show which atoms are joined, and no multiple bonds.", "caveat": "In rev-vdW-DF2's tests of this slab with Cl, CO and an adatom, a finer k-mesh than the energies' moved an energy of adsorption by up to 0.03 eV (1.9%), a wider cell (where the site was the same) by 0.007 eV (0.5%), and more held layers by 0.07 eV (4.5%), where the percentages are of those energies' mean size.", "series": ["Thermal ALD on Al₃Ti(110) with AlH3(N(CH3)3), in which the metal's precursor changes", "Thermal ALD on Al₃Ti(110) from TiF4, in which the co-reactant changes", "Thermal ALD from TiF4 and AlH3(N(CH3)3), in which the film or its face changes"], "conditions": "TiF4 at 10 Pa for 2 s, then AlH3(N(CH3)3) at 100 Pa for 10 s, each followed by 5 s in vacuum.", "method": {"slab": "The slab was cut from the crystal at rev-vdW-DF2's lattice (a = 3.833, c = 8.610 Å), and is 8.1 Å thick, with its lowest 57% of atoms held and Al outermost. In rev-vdW-DF2 it had the lowest surface energy of 23 endings of 9 low-index faces that aren't polar, each in its smallest cell, at chemical potentials midway between those of the film's equilibria with its two neighbouring solids.", "dft": "Plane-wave PAW DFT in our DFT code. Each adsorbed fragment and each step was calculated alone on a slab about 11 to 14 Å wide. Learned potentials proposed poses and paths, and rev-vdW-DF2 gave the structures and the adsorbates' harmonic vibrations. r²SCAN+rVV10, optB88-vdW and RPBE are single points on those. optB88-vdW is close kin to rev-vdW-DF2, so their agreement shows little. RPBE has no dispersion, and can leave a molecule unbound on those structures, which acts as a false barrier to its landing, so its kinetics means little for bulky precursors.", "network": "The steps were listed by rule: the loss of each ligand, the scissions of small fragments, chosen transfers of H and of ligands, and the ways to volatile products. A step outside that list may be faster. A metal complex or silane that any of our cycles doses is taken only in the pose in which it lands, even where a step makes it on the face. Some have a form that is lower by 0.2 to about 2 eV, so such a step can be far too slow. A larger ligand breaks down only by the one or two routes that a rough search with the learned potential PET-MAD found easiest, and takes H in one order. That choice matters: for one Ru precursor, adding other cycles' carbon fragments cut the growth 7 to 600 times, and the precursor's own deposition thousands of times. The co-reactant by itself runs on all this cycle's steps, which depend on the precursor's ligands, so its own deposit, and whether growth counts as self-limited, can differ greatly between cycles on one face.", "rates": "Harmonic transition-state theory, on the adsorbates' own modes less a saddle's lowest, with those under 50 cm⁻¹ raised to that, and ideal gases with their full entropy. There's no tunnelling, and equivalent paths count once. Diffusion and a molecule's landing in its adsorbed state are assumed to have no barrier. An atom joins or leaves a solid, with no barrier, as a bare adatom. On a flat face a lone one usually lies well above the solid, so the last ligand may leave more easily at a real step or island. A metal atom can also do so with one of the face's O, as at a kink, and in a further run with one halogen. Either can give etching, which may or may not be real. Where DFT's layers of a compound film's own elements, or of Al or Zn, gather into islands, atoms also pass straight between those and the solids, which can speed etching as well as growth, though a step's values are a lone adatom's. Other atoms first have to leave theirs.", "simulation": "Our own mean-field rate equations, with 15 sites a nm² and nothing fitted to measurements, ran from the clean face for up to 100 cycles. Residues can go on building up for thousands, so even a growth that isn't marked as still changing may later fall, or stop. By-products never return, one with a metal, Si or B but no C or H leaves no faster than its vapour pressure in that functional allows (where it isn't also a reactant, and the calculated solids and 100 Pa of O2 can make it up; RPBE's is often many powers of ten above the others', and can give false etching), and the face keeps its structure. In a cycle, residues stay on top and block the face, and a solid that their chemical potentials favour is only noted. The precursor was also run by itself, on the steps that all its cycles on this face share, and once more with its metal's carbides, nitrides, oxides and phosphides free to grow and one atomic layer of the film within reach. Any carbon of its own can also become graphite, with no barrier, in a third such run, and in no other. In those three its own O, and its N except on a nitride, are crowded as its other fragments are. No other solid has a surface of its own, so the model can miss the growth of an oxide that ends a real window. The cycles ended sooner only where they repeated exactly, or were very slow to integrate. Any others are marked as still changing if their deposit varied by over 5% plus 0.005 atoms a nm² in the last 30, unless they swing. A swing's mean can depend on the time steps. The metal and each calculated compound of the film's two elements can grow, with no barrier to nucleation or to mixing, though a bare metal atom reaches a compound only through its pure solid, and one atomic layer of the earlier film can react in each cycle, or in the whole of a reactant's run by itself. Many windows rest on that depth. Bare foreign adatoms that are under 1e-20 a site name no solid, unless the face also holds islands of them, or bare carbon chains.", "crowding": "A fragment's binding weakens as in DFT's layers of it, or of one with the same two or more atoms other than H, and steeply beyond the densest, which a small cell can make too sharp for a large ligand. Any other, and NH3, is raised by the layer's spreading pressure times its van der Waals footprint, and if it's volatile by at most its binding. Any attraction in DFT's layers is left out, unless single atoms gather into islands. A gas with a calculated vapour pressure counts as volatile above 1e-4 Pa, a sharp switch that can itself start or stop the growth. Only this cycle's own layers lend their curves, so another cycle on this face may crowd the same fragment differently. A molecule that may lie on top of the layer takes almost no room, so one that evaporates slowly can pile up past a layer. A metal complex's saddle is raised as its reactants are, and any other by the mean of its two sides. There are no hydrogen bonds between unlike species, so NH3 and H2O are hindered too much. In 5678 of our rev-vdW-DF2 calculations of a fragment or a saddle in a layer of another, made after this rule was chosen, the mean rise was 0.52 eV, and 0.80 eV by this rule, whose mean error was 0.50 eV (77% of the rises' mean size). 40% of those layers were of O, CO, Cl or F, and 75% on pure metals. A full layer can jam, since a step's products need their whole size in it, which can give a false lack of growth. Growth can be very sensitive to those sizes: making one residue 7% smaller cut one cycle's a hundredfold, and giving fragments that differ only in H their own sizes, in place of one, moved some onsets by over 200 K, in several functionals alike. The model also assumes that H crowds only H, that bare metal atoms crowd only each other, that a co-reactant's own O, N, halogen, Si, B, Al or Zn species crowd only each other (but for O beside a halide or oxide precursor), and that all the rest crowd each other. In DFT's layers those groups do crowd each other. The assumption stands in for a real layer's defects and for reactions on top of it, so the groups' amounts can add up to more than a real face holds. One further run has a single group. Where a layer was calculated in two cells, and its lone fragment binds more strongly in the wider one than in the narrower, that gain is left out, as is any smaller repulsion. Once off its Al, the alane's amine is crowded with the precursor's residues, on its own layer's curve, but is raised by at most its binding."}, "checks_against_measurements": ["This model missed our pass mark against published processes (70% of each outcome right, and temperatures within 50 K, better than guessing their median and 75% in order). So did an earlier version, whose cases guided its changes. It ran at its own doses, on flat faces, and is fitted to no case, but wasn't built blind to any. Growth counted, self-limited or not, at any temperature that the paper tried, unless one foreign solid stayed favoured. The figures are rev-vdW-DF2's. Its new cases are too few for a pass. Of 6 processes that grew the metal, it grew it in 3, but all of those are just old cases with one more dose. In 6 that grew an oxide or a nitride, it grew no metal, but nothing else either. For 7 precursors, its temperatures of decomposition were a mean 219 K from the published ones (42% of the absolute temperature; +162 K with its sign), or 120 K (23%; +40 K) if their carbon can become graphite, against 85 K for guessing their median. Many of the published ones are only upper bounds, and one is disputed. On the old cases, which are no test of the changes, it grew the metal in 19 of the 24 that did (RPBE in 4, and rev-vdW-DF2 in 2 if every adsorbate crowds every other), and wrongly in 3 of the 11 that didn't. It was off by 78 K (16%; +58 K) in 18 lowest reported temperatures of growth, against 47 K for guessing, and by 267 K (50%; +255 K) in 8 of decomposition, or 126 K (24%; +37 K) with graphite, against 86 K. Temperatures outside 50 to 650 °C count as those ends, and without graphite 9 of the 15 precursors didn't decompose below 650 °C. Most of the processes that grew the metal burn the ligands of Ru, Rh or Ir, and none confirms the model's growth from a chloride, or of a silicide or an aluminide.", "Against the tabulated enthalpies of 26 whole reactions of 12 precursors (halides, carbonyls and RuO₄), for each molecule of precursor, the mean absolute error was 1.57 eV (47% of the mean size) in rev-vdW-DF2, 1.59 (47%) in r²SCAN+rVV10, 1.94 (57%) in optB88-vdW and 1.76 (52%) in RPBE. Every one was too far uphill in every method, so the methods' spread doesn't show this error. VASP repeated three of them in all but RPBE, and was a further 0.05 to 0.36 eV uphill (2% to 13% of the error). In rev-vdW-DF2, 93 differences between them of over 0.3 eV (5.1 on average) were 15% off, and 95% had the right sign. So rev-vdW-DF2 missed our pass mark (0.5 eV and 15%). For 3 that burn two precursors' ligands, the mean absolute error was 5.53 eV (8.9% of the mean size) in rev-vdW-DF2, 4.46 (7.1%) in r²SCAN+rVV10, 5.67 (9.1%) in optB88-vdW and 4.88 (7.8%) in RPBE. So rev-vdW-DF2 missed our pass mark (the same).", "Against 15 barriers of small molecules on Ru, Rh, Ir and NiAl, derived from measurements (three are those of functionals that match molecular beams, one of them RPBE), the mean absolute error was 0.41 eV (46% of the mean size) in rev-vdW-DF2, 0.50 (55%) in r²SCAN+rVV10, 0.35 (39%) in optB88-vdW and 0.16 (18%) in RPBE. On average rev-vdW-DF2 put the 7 from the gas 0.56 eV (77%) too low, the 5 splittings on the surface 0.29 eV (31%) too low and the 3 recombinations 0.28 eV (22%) too high. In rev-vdW-DF2, 29 differences between them of over 0.2 eV (0.87 on average) were 58% off, and 86% had the right sign. So rev-vdW-DF2 missed our pass mark (0.2 eV and 25%, with differences under 50% off and 85% right in sign). RPBE met it. Trends between faces are barely tested. No measured case had a halogen, a precursor or a large ligand, or was on Mo or a silicide.", "Against 9 binding energies of H, O and small molecules on Ru, Rh and Ir, derived from measurements, the mean absolute error was 0.33 eV (29% of the mean size) in rev-vdW-DF2, 0.49 (43%) in r²SCAN+rVV10, 0.33 (29%) in optB88-vdW and 0.29 (25%) in RPBE. In rev-vdW-DF2, all of them were too strong. RPBE's error is mostly that of NH₃ and two alkanes, which it binds too weakly or not at all. In rev-vdW-DF2, 7 differences between them of over 0.2 eV (0.61 on average) were 25% off, and 100% had the right sign. So rev-vdW-DF2 missed our pass mark (0.2 eV and 25%, with differences under 50% off and 85% right in sign). Trends between faces are barely tested. No measured case had a halogen, a precursor or a large ligand, or was on Mo or a compound."], "this_network": {"fragments": 66, "steps": {"with a saddle": 105, "dropped, since a fragment of theirs falls apart by itself": 1}, "layers": 16}, "how_steps_are_given": "Each functional's list is the reaction energy and the barrier (electronic, in eV), and log10 of the rate constant per second at 200, 300 and 400 °C. All are for the bare face, and count from reactants that lie apart, so crowding changes them. A rate is the constant times each reactant's coverage, and a landing's is for one site at its dose's pressure. The bonds and the prefactor are rev-vdW-DF2's, and the prefactor goes with the electronic barrier at 300 °C. The lists of fastest steps rank only scissions, chosen transfers and desorption, and not additions or most other reverse steps, which may be faster.", "cycle": {"simulation": "rev-vdW-DF2's at 150 °C", "outcome": "the cycles deposit an excess of the co-reactant's metal, off the film's composition, with solid AlF3 favoured; the co-reactant by itself, from the clean face, goes on depositing its own metal", "its last cycle's balance for each Ti atom, to two figures, without traces but with side reactions, which an endless supply of gas can make huge": "5.1e+06 AlH3(N(CH3)3)(g) + TiF4(g) → Al3Ti(s) + 5.1e+06 Al(s) + 0.71 AlHF2(g) + 2.6 AlH2F(g) + 0.91 AlH3(g) + 5.1e+06 N(CH3)3(g) + 7.6e+06 H2(g)", "route": "One closed route along that cycle's net flows, for one unit of Al3Ti. Others run beside it, so its net reaction needn't be the balance.", "net": {"reaction": "7 AlH3(N(CH3)3)(g) + TiF4(g) → Al3Ti(s) + 4 AlH2F(g) + 7 N(CH3)3(g) + 13/2 H2(g)", "electronic energy, and free energy at 200, 300 and 400 °C with each gas at 1 bar, in eV": {"rev-vdW-DF2": [2.47, -4.04, -5.27, -6.5], "r²SCAN+rVV10": [3.09, -3.41, -4.64, -5.88], "optB88-vdW": [3.27, -3.24, -4.47, -5.7], "RPBE": [1.02, -5.49, -6.72, -7.95]}, "agreement": "The functionals agree on the sign at 300 °C, where they differ by up to 2.25 eV, or 43% of its mean size.", "by_other_methods": {"about": "Enthalpy at 298 K, partly from measurement. The gases and the solid's free atoms are in each method, in Gaussians, with rev-vdW-DF2's vibrations. The atoms condense by their elements' measured enthalpies of sublimation (CRC Handbook, 2000), and a compound forms from its elements in rev-vdW-DF2. It has no spin–orbit coupling, whose lowering of a heavy atom would put deposition further downhill. No rate or simulation uses it. Against the tabulated enthalpies of 12 reductions of gaseous halides and oxides by H₂, the mean absolute error was 0.46 eV (20% of the mean size) in ωB97M-V, 0.55 (23%) in ωB97M(2) and 0.35 (15%) in CCSD(T). So ωB97M-V missed our pass mark (0.5 eV and 15%). On the 26 reactions by which the slabs' methods were checked, the mean absolute error was 0.72 eV (21% of the mean size) in ωB97M-V, 0.85 (25%) in ωB97M(2) and 0.32 (9.4%) in CCSD(T). On the 3 that burn ligands, the mean absolute error was 1.68 eV (2.7% of the mean size) in ωB97M-V, 1.68 (2.7%) in ωB97M(2) and 0.32 (2.1%) in CCSD(T) (on the 1 that gave a value). No scored case had Rh or Ir.", "enthalpy_at_25_°C_eV": {"CCSD(T)": 2.21, "ωB97M-V": 2.23, "ωB97M(2)": 2.55}}}, "doses": [{"dose": "TiF4", "sum": "TiF4(g) + 13/3 Al* → Al3Ti(s) + 4/3 AlF3*", "steps": [{"step": "TiF4(g) → TiF4*", "rev-vdW-DF2": [-2.34, 0.0, 3.9, 3.8, 3.8], "r²SCAN+rVV10": [-2.68, 0.0, 3.9, 3.8, 3.8], "optB88-vdW": [-2.48, 0.0, 3.9, 3.8, 3.8], "RPBE": [-1.24, 0.0, 3.9, 3.8, 3.8]}, {"step": "TiF4* + Al* → TiF3* + AlF*", "note": "Its top is the highest of several saddles.", "rev-vdW-DF2": [0.52, 0.89, 3.5, 5.2, 6.3], "r²SCAN+rVV10": [0.44, 0.82, 4.3, 5.9, 6.9], "optB88-vdW": [0.53, 0.89, 3.5, 5.2, 6.4], "RPBE": [0.37, 0.87, 3.7, 5.4, 6.5], "bonds_at_the_saddle": "Ti–F 2.90 Å, F–Al 1.71 Å", "log10_prefactor": 13.0}, {"step": "TiF3* → TiF2* + F*", "rev-vdW-DF2": [0.44, 0.66, 6.2, 7.4, 8.3], "r²SCAN+rVV10": [0.63, 0.77, 5.0, 6.4, 7.4], "optB88-vdW": [0.45, 0.66, 6.2, 7.4, 8.3], "RPBE": [0.4, 0.58, 7.1, 8.1, 8.9], "bonds_at_the_saddle": "Ti–F 3.12 Å", "log10_prefactor": 13.2}, {"step": "TiF2* → TiF* + F*", "rev-vdW-DF2": [0.7, 1.07, 2.4, 4.4, 5.8], "r²SCAN+rVV10": [0.54, 0.98, 3.4, 5.2, 6.5], "optB88-vdW": [0.72, 1.08, 2.3, 4.3, 5.7], "RPBE": [0.44, 0.76, 5.7, 7.2, 8.2], "bonds_at_the_saddle": "Ti–F 3.34 Å", "log10_prefactor": 13.9}, {"step": "TiF* → Ti* + F*", "rev-vdW-DF2": [0.85, 1.05, 1.2, 3.1, 4.5], "r²SCAN+rVV10": [0.92, 1.16, 0.0, 2.1, 3.6], "optB88-vdW": [0.81, 1.01, 1.6, 3.5, 4.8], "RPBE": [1.05, 1.22, -0.7, 1.6, 3.2], "bonds_at_the_saddle": "Ti–F 3.08 Å", "log10_prefactor": 12.3}, {"step": "Al* + F* → AlF*", "times": "1/3", "rev-vdW-DF2": [-0.33, 0.38, 8.9, 9.6, 10.1], "r²SCAN+rVV10": [-0.36, 0.51, 7.5, 8.5, 9.1], "optB88-vdW": [-0.32, 0.37, 9.0, 9.7, 10.2], "RPBE": [-0.38, 0.36, 9.1, 9.8, 10.2], "bonds_at_the_saddle": "Al–F 2.52 Å", "log10_prefactor": 12.9}, {"step": "AlF* + F* → AlF2*", "times": "4/3", "rev-vdW-DF2": [-0.54, 0.05, 12.1, 12.2, 12.2], "r²SCAN+rVV10": [-0.59, 0.1, 11.5, 11.7, 11.9], "optB88-vdW": [-0.55, 0.05, 12.1, 12.2, 12.2], "RPBE": [-0.52, 0.07, 11.9, 12.0, 12.1], "bonds_at_the_saddle": "Al–F 2.51 Å", "log10_prefactor": 12.6}, {"step": "AlF2* + F* → AlF3*", "times": "4/3", "rev-vdW-DF2": [-0.53, 0.15, 11.1, 11.4, 11.6], "r²SCAN+rVV10": [-0.59, 0.19, 10.6, 11.0, 11.3], "optB88-vdW": [-0.55, 0.14, 11.2, 11.4, 11.6], "RPBE": [-0.5, 0.13, 11.3, 11.6, 11.7], "bonds_at_the_saddle": "Al–F 3.01 Å", "log10_prefactor": 12.7}, {"step": "Ti* → Ti(s)", "reaction_energy_eV": {"rev-vdW-DF2": -0.8, "r²SCAN+rVV10": -0.58, "optB88-vdW": -0.79, "RPBE": -0.67}}, {"step": "1/3 Ti(s) + Al* → 1/3 Al3Ti(s)", "times": "3", "reaction_energy_eV": {"rev-vdW-DF2": -0.56, "r²SCAN+rVV10": -0.66, "optB88-vdW": -0.54, "RPBE": -0.55}}]}, {"dose": "AlH3(N(CH3)3)", "sum": "7 AlH3(N(CH3)3)(g) + 4/3 AlF3* → 4 AlH2F(g) + 13/3 Al* + 7 N(CH3)3(g) + 13/2 H2(g)", "steps": [{"step": "AlH3(N(CH3)3)(g) → AlH3(N(CH3)3)*", "times": "7", "rev-vdW-DF2": [-1.46, 0.0, 4.9, 4.9, 4.9], "r²SCAN+rVV10": [-1.67, 0.0, 4.9, 4.9, 4.9], "optB88-vdW": [-1.39, 0.0, 4.9, 4.9, 4.9], "RPBE": [-0.62, 0.0, 4.9, 4.9, 4.7]}, {"step": "AlH3(N(CH3)3)* → AlH2(N(CH3)3)* + H*", "times": "13/3", "rev-vdW-DF2": [-0.16, 0.06, 13.0, 13.0, 13.1], "r²SCAN+rVV10": [-0.19, 0.06, 13.0, 13.0, 13.1], "optB88-vdW": [-0.12, 0.11, 12.3, 12.5, 12.6], "RPBE": [-0.11, 0.15, 11.9, 12.1, 12.3], "bonds_at_the_saddle": "Al–H 2.17 Å", "log10_prefactor": 13.5}, {"step": "AlH3(N(CH3)3)* → AlH3* + N(CH3)3*", "times": "8/3", "rev-vdW-DF2": [-0.12, 0.57, 7.4, 8.5, 9.2], "r²SCAN+rVV10": [-0.08, 0.7, 6.1, 7.3, 8.2], "optB88-vdW": [-0.14, 0.54, 7.7, 8.7, 9.4], "RPBE": [-0.12, 0.46, 8.6, 9.4, 10.0], "bonds_at_the_saddle": "Al–N 2.77 Å", "log10_prefactor": 13.5}, {"step": "AlH2(N(CH3)3)* → AlH(N(CH3)3)* + H*", "times": "3", "rev-vdW-DF2": [0.18, 0.42, 9.3, 10.0, 10.5], "r²SCAN+rVV10": [0.2, 0.48, 8.5, 9.4, 10.0], "optB88-vdW": [0.22, 0.46, 8.8, 9.6, 10.2], "RPBE": [0.23, 0.51, 8.3, 9.2, 9.8], "bonds_at_the_saddle": "Al–H 2.09 Å", "log10_prefactor": 13.6}, {"step": "AlH2(N(CH3)3)* → AlH2* + N(CH3)3*", "times": "4/3", "rev-vdW-DF2": [0.1, 0.59, 7.3, 8.4, 9.1], "r²SCAN+rVV10": [0.18, 0.73, 5.8, 7.1, 8.1], "optB88-vdW": [0.07, 0.55, 7.8, 8.8, 9.5], "RPBE": [0.12, 0.49, 8.4, 9.3, 9.9], "bonds_at_the_saddle": "Al–N 3.05 Å", "log10_prefactor": 13.6}, {"step": "AlH(N(CH3)3)* → Al(N(CH3)3)* + H*", "times": "3", "rev-vdW-DF2": [0.15, 0.51, 7.4, 8.3, 9.0], "r²SCAN+rVV10": [0.1, 0.58, 6.6, 7.7, 8.5], "optB88-vdW": [0.19, 0.49, 7.6, 8.5, 9.1], "RPBE": [0.11, 0.5, 7.5, 8.4, 9.1], "bonds_at_the_saddle": "Al–H 3.40 Å", "log10_prefactor": 12.8}, {"step": "Al(N(CH3)3)* → Al* + N(CH3)3*", "times": "3", "rev-vdW-DF2": [-0.16, 0.51, 8.4, 9.3, 9.9], "r²SCAN+rVV10": [-0.02, 0.73, 6.1, 7.4, 8.3], "optB88-vdW": [-0.18, 0.48, 8.7, 9.6, 10.1], "RPBE": [-0.02, 0.36, 9.9, 10.6, 11.0], "bonds_at_the_saddle": "Al–N 3.14 Å", "log10_prefactor": 13.8}, {"step": "N(CH3)3* → N(CH3)3(g)", "times": "7", "rev-vdW-DF2": [1.04, 1.04, 6.6, 8.3, 9.4], "r²SCAN+rVV10": [1.13, 1.13, 5.7, 7.5, 8.8], "optB88-vdW": [1.1, 1.1, 6.0, 7.8, 9.0], "RPBE": [0.27, 0.27, 13.0, 13.1, 13.1], "log10_prefactor": 17.4}, {"step": "AlF3* → AlF2* + F*", "times": "4/3", "rev-vdW-DF2": [0.53, 0.67, 6.1, 7.4, 8.2], "r²SCAN+rVV10": [0.59, 0.78, 5.0, 6.4, 7.5], "optB88-vdW": [0.55, 0.69, 6.0, 7.2, 8.1], "RPBE": [0.5, 0.63, 6.6, 7.8, 8.6], "bonds_at_the_saddle": "Al–F 3.01 Å", "log10_prefactor": 13.3}, {"step": "AlF2* → AlF* + F*", "times": "4/3", "rev-vdW-DF2": [0.54, 0.59, 6.9, 8.0, 8.8], "r²SCAN+rVV10": [0.59, 0.69, 5.8, 7.1, 8.0], "optB88-vdW": [0.55, 0.6, 6.8, 7.9, 8.7], "RPBE": [0.52, 0.59, 7.0, 8.0, 8.8], "bonds_at_the_saddle": "Al–F 2.51 Å", "log10_prefactor": 13.2}, {"step": "AlH3* + F* → AlH3F*", "times": "8/3", "rev-vdW-DF2": [-0.27, 0.16, 11.1, 11.4, 11.6], "r²SCAN+rVV10": [-0.28, 0.2, 10.6, 11.0, 11.2], "optB88-vdW": [-0.25, 0.15, 11.2, 11.4, 11.6], "RPBE": [-0.15, 0.12, 11.4, 11.7, 11.8], "bonds_at_the_saddle": "Al–F 3.26 Å", "log10_prefactor": 12.8}, {"step": "AlH3F* → AlH2F* + H*", "times": "8/3", "rev-vdW-DF2": [-0.1, 0.02, 12.9, 12.9, 12.9], "r²SCAN+rVV10": [-0.1, 0.02, 12.9, 12.9, 12.9], "optB88-vdW": [-0.09, 0.04, 12.7, 12.8, 12.8], "RPBE": [-0.13, 0.01, 13.0, 13.0, 13.0], "bonds_at_the_saddle": "Al–H 2.06 Å", "log10_prefactor": 13.1}, {"step": "2 H* → H2*", "times": "13/2", "note": "Its top is the highest of several saddles.", "rev-vdW-DF2": [0.25, 0.7, 6.2, 7.6, 8.6], "r²SCAN+rVV10": [0.32, 0.78, 5.4, 7.0, 8.1], "optB88-vdW": [0.21, 0.68, 6.4, 7.8, 8.8], "RPBE": [-0.02, 0.54, 7.9, 9.1, 9.9], "bonds_at_the_saddle": "H–H 0.78 Å", "log10_prefactor": 13.8}, {"step": "H2* → H2(g)", "times": "13/2", "rev-vdW-DF2": [0.05, 0.05, 11.3, 11.2, 11.1], "r²SCAN+rVV10": [0.05, 0.05, 11.3, 11.2, 11.2], "optB88-vdW": [0.06, 0.06, 11.1, 11.1, 11.0], "RPBE": [-0.01, 0.0, 11.9, 11.8, 11.6], "log10_prefactor": 11.7}, {"step": "AlH2F* → AlH2F(g)", "times": "4", "rev-vdW-DF2": [1.83, 1.83, -1.8, 1.5, 3.7], "r²SCAN+rVV10": [2.11, 2.11, -4.7, -0.9, 1.7], "optB88-vdW": [1.8, 1.8, -1.4, 1.8, 4.0], "RPBE": [1.39, 1.39, 3.0, 5.4, 7.1], "log10_prefactor": 17.6}, {"step": "TiF4* + AlH2* → AlH2F* + TiF3*", "times": "4/3", "rev-vdW-DF2": [0.43, 0.55, 6.9, 7.9, 8.7], "r²SCAN+rVV10": [0.35, 0.59, 6.5, 7.6, 8.3], "optB88-vdW": [0.41, 0.54, 7.0, 8.0, 8.7], "RPBE": [0.35, 0.54, 7.1, 8.1, 8.8], "bonds_at_the_saddle": "Ti–F 2.91 Å, F–Al 1.96 Å", "log10_prefactor": 12.8}, {"step": "TiF3* + AlF* → TiF4* + Al*", "times": "4/3", "note": "Its top is the highest of several saddles.", "rev-vdW-DF2": [-0.52, 0.38, 7.8, 8.6, 9.0], "r²SCAN+rVV10": [-0.44, 0.37, 7.9, 8.6, 9.0], "optB88-vdW": [-0.53, 0.36, 8.0, 8.7, 9.2], "RPBE": [-0.37, 0.5, 6.5, 7.5, 8.1], "bonds_at_the_saddle": "Ti–F 2.90 Å, F–Al 1.71 Å", "log10_prefactor": 11.9}]}]}, "competing_reactions": {"fastest_steps_of_each_reactant_and_ligand": {"TiF4*": [{"step": "TiF4* + AlH2* → AlH2F* + TiF3*", "values": "as above"}, {"step": "TiF4* + Al* → TiF3* + AlF*", "values": "as above"}, {"step": "TiF4* → TiF3* + F*", "rev-vdW-DF2": [0.85, 1.02, 2.7, 4.6, 5.9], "r²SCAN+rVV10": [0.8, 1.17, 1.1, 3.3, 4.8], "optB88-vdW": [0.85, 1.03, 2.6, 4.5, 5.9], "RPBE": [0.75, 0.93, 3.6, 5.4, 6.6], "bonds_at_the_saddle": "Ti–F 3.08 Å", "log10_prefactor": 13.6}, {"step": "TiF4* → TiF4(g)", "rev-vdW-DF2": [2.34, 2.34, -6.6, -2.4, 0.5], "r²SCAN+rVV10": [2.68, 2.68, -10.3, -5.5, -2.1], "optB88-vdW": [2.48, 2.48, -8.1, -3.7, -0.6], "RPBE": [1.24, 1.24, 5.1, 7.2, 8.7], "log10_prefactor": 18.1}], "AlH3(N(CH3)3)*": [{"step": "AlH3(N(CH3)3)* → AlH2(N(CH3)3)* + H*", "values": "as above"}, {"step": "AlH3(N(CH3)3)* → AlH3* + N(CH3)3*", "values": "as above"}, {"step": "AlH3(N(CH3)3)* → AlH3(N(CH3)3)(g)", "rev-vdW-DF2": [1.46, 1.46, 2.7, 5.3, 7.1], "r²SCAN+rVV10": [1.67, 1.67, 0.4, 3.4, 5.5], "optB88-vdW": [1.39, 1.39, 3.5, 6.0, 7.7], "RPBE": [0.62, 0.62, 11.6, 12.6, 13.1], "log10_prefactor": 18.1}], "N(CH3)3*": [{"step": "N(CH3)3* → N(CH3)3(g)", "values": "as above"}, {"step": "N(CH3)3* → CH3N(CH2)CH3* + H*", "rev-vdW-DF2": [0.29, 1.57, -2.2, 0.4, 2.3], "r²SCAN+rVV10": [0.31, 1.63, -2.8, -0.1, 1.8], "optB88-vdW": [0.28, 1.63, -2.8, -0.1, 1.9], "RPBE": [0.49, 1.72, -3.8, -0.9, 1.2], "bonds_at_the_saddle": "C–H 1.52 Å", "log10_prefactor": 14.2}]}, "the_precursor_alone": {"about": "One dose and purge of the precursor on the clean face at 400 °C, in rev-vdW-DF2's simulation.", "gases_given_off_less_taken_up_per_nm2": {"TiF3(g)": 15, "TiF4(g)": -13, "AlF(g)": 7.3, "AlF3(g)": 0.24}, "left_on_each_nm2": {}, "one_of_its_routes": "1/6 Al3Ti(s) + TiF4(g) → 7/6 TiF3(g) + 1/2 AlF(g)", "steps": [{"step": "TiF4(g) → TiF4*", "values": "as above"}, {"step": "TiF4* → TiF3* + F*", "values": "as above"}, {"step": "TiF3* → TiF3(g)", "times": "7/6", "rev-vdW-DF2": [2.49, 2.49, -7.6, -3.1, 0.0], "r²SCAN+rVV10": [2.77, 2.77, -10.6, -5.6, -2.1], "optB88-vdW": [2.55, 2.55, -8.2, -3.6, -0.4], "RPBE": [1.56, 1.56, 2.3, 5.0, 6.9], "log10_prefactor": 18.8}, {"step": "1/3 Al3Ti(s) → 1/3 Ti(s) + Al*", "times": "1/2", "reaction_energy_eV": {"rev-vdW-DF2": 0.56, "r²SCAN+rVV10": 0.66, "optB88-vdW": 0.54, "RPBE": 0.55}}, {"step": "Ti(s) → Ti*", "times": "1/6", "reaction_energy_eV": {"rev-vdW-DF2": 0.8, "r²SCAN+rVV10": 0.58, "optB88-vdW": 0.79, "RPBE": 0.67}}, {"step": "Al* + F* → AlF*", "times": "1/2", "values": "as above"}, {"step": "AlF* → AlF(g)", "times": "1/2", "rev-vdW-DF2": [1.86, 1.86, -3.6, -0.4, 1.9], "r²SCAN+rVV10": [2.33, 2.33, -8.6, -4.5, -1.6], "optB88-vdW": [1.77, 1.77, -2.7, 0.4, 2.6], "RPBE": [1.65, 1.65, -1.4, 1.5, 3.5], "log10_prefactor": 16.0}, {"step": "Ti* + F* → TiF*", "times": "1/6", "rev-vdW-DF2": [-0.85, 0.2, 10.8, 11.1, 11.4], "r²SCAN+rVV10": [-0.92, 0.25, 10.2, 10.7, 11.0], "optB88-vdW": [-0.81, 0.19, 10.8, 11.2, 11.4], "RPBE": [-1.05, 0.18, 11.0, 11.3, 11.5], "bonds_at_the_saddle": "Ti–F 3.08 Å", "log10_prefactor": 12.9}, {"step": "TiF* + F* → TiF2*", "times": "1/6", "rev-vdW-DF2": [-0.7, 0.38, 8.9, 9.6, 10.1], "r²SCAN+rVV10": [-0.54, 0.44, 8.2, 9.1, 9.6], "optB88-vdW": [-0.72, 0.36, 9.0, 9.7, 10.2], "RPBE": [-0.44, 0.32, 9.5, 10.1, 10.5], "bonds_at_the_saddle": "Ti–F 3.34 Å", "log10_prefactor": 12.9}, {"step": "TiF2* + F* → TiF3*", "times": "1/6", "rev-vdW-DF2": [-0.44, 0.22, 10.5, 10.9, 11.1], "r²SCAN+rVV10": [-0.63, 0.14, 11.3, 11.6, 11.7], "optB88-vdW": [-0.45, 0.21, 10.5, 10.9, 11.2], "RPBE": [-0.4, 0.18, 10.9, 11.2, 11.5], "bonds_at_the_saddle": "Ti–F 3.12 Å", "log10_prefactor": 12.8}]}, "by_thermodynamics": {"about": "Each reactant's most favourable overall reaction by itself or with the film, whatever its rate, among the calculated solids and this network's gases, by rev-vdW-DF2's free energy at 300 °C.", "TiF4": {"reaction": "10/3 Al3Ti(s) + TiF4(g) → 13/3 TiAl2(s) + 4/3 AlF3(s)", "electronic energy, and free energy at 200, 300 and 400 °C with each gas at 1 bar, in eV": {"rev-vdW-DF2": [-3.39, -2.2, -1.97, -1.75], "r²SCAN+rVV10": [-4.06, -2.87, -2.64, -2.42], "optB88-vdW": [-3.87, -2.68, -2.45, -2.23], "RPBE": [-1.82, -0.63, -0.4, -0.18]}, "agreement": "The functionals agree on the sign at 300 °C, where they differ by up to 2.24 eV, or 120% of its mean size."}, "AlH3(N(CH3)3)": {"reaction": "3 Al3Ti(s) + AlH3(N(CH3)3)(g) → AlN(s) + 3 TiC(s) + 9 Al(s) + 6 H2(g)", "electronic energy, and free energy at 200, 300 and 400 °C with each gas at 1 bar, in eV": {"rev-vdW-DF2": [-2.67, -6.53, -7.11, -7.7], "r²SCAN+rVV10": [-2.65, -6.51, -7.09, -7.68], "optB88-vdW": [-2.82, -6.68, -7.26, -7.85], "RPBE": [-1.25, -5.11, -5.69, -6.28]}, "agreement": "The functionals agree on the sign at 300 °C, where they differ by up to 1.57 eV, or 23% of its mean size."}}, "decomposition_in_the_gas": {"method": "Single points in Gaussian bases in our DFT code, on PBE0-D3(BJ) structures, for the single steps that a search with the learned potential OrbMol-v2 found likeliest. Saddles have transition-state theory's rates, and bonds that break without one a ceiling, from rejoining at every collision. The rates are for 10 Pa of the vapour in 100 Pa of N2, and are forward ones alone, so less is lost where the products rejoin. Surfaces, chains and routes of several steps aren't counted, and can be far faster. Against 5 measured rates of silanes' and aluminium alkyls' eliminations at high pressure, the rates were off by a mean factor of 18.1 in ωB97M-V, 19.8 in PBE0-D3(BJ) and 86.0 in r²SCAN-D4. As free-energy barriers, in ωB97M-V, 8 differences between them of over 0.2 eV (0.68 on average) were 29% off, and 100% had the right sign. So ωB97M-V missed our pass mark (tenfold, with differences under 50% off and 85% right in sign). No transition metal's rate was checked, nor the slowing at low pressure. These rates aren't in the simulation.", "TiF4": {"fastest_at_400_°C": "TiF4 → TiF3 + F", "log10 of a ceiling on the calculated channels' forward rate per second at 200, 300 and 400 °C": {"ωB97M-V": [-42.3, -32.2, -25.2], "PBE0-D3(BJ)": [-42.5, -32.3, -25.3], "r²SCAN-D4": [-46.8, -35.9, -28.3], "ωB97M(2)": [-43.5, -33.2, -26.0], "CCSD(T)": [-43.4, -33.1, -26.0]}}, "AlH3(N(CH3)3)": {"fastest_at_400_°C": "AlH3(N(CH3)3) → AlH3 + N(CH3)3", "log10 of a ceiling on the calculated channels' forward rate per second at 200, 300 and 400 °C": {"ωB97M-V": [2.3, 4.2, 5.3], "PBE0-D3(BJ)": [2.3, 4.2, 5.3], "r²SCAN-D4": [2.0, 4.1, 5.2], "ωB97M(2)": [2.2, 4.2, 5.3], "CCSD(T)": [2.1, 4.1, 5.3]}}}}, "simulated_growth": {"about": "Simulated every 25 °C. Growth is the metal's atoms a nm² in the last cycle, and counts from 0.15. It's unlimited, as in chemical vapour deposition, if it's over 30 or if a dose of the precursor by itself still deposits over a quarter as much after 200 to 1,900 s of it, on the shared steps, which lack any traps or routes that this cycle's add. That deposit may then still be changing, by tenfold or more. What one reactant deposits otherwise is named at about that share, and etching is a net loss of the metal. Such rates assume an endless supply of gas. Self-limited growth needn't be saturated, since the cycle may clear the residues that stop a reactant by itself. A window is where growth is self-limited, the metal's share of the deposit is within 9 at.% of the film's, the precursor doesn't go on depositing with its residues, and no foreign solid is named. One is named only if it's favoured at the end of every dose (in unlimited growth, of the precursor's), among the elements and the incomplete set of compounds, nearly all binary, that were calculated. The face also has to hold over one atom a nm² of each of its foreign elements, even if only in whole ligands, so a solid may be favoured within a window too. Of several, the one that gains most for each of its atoms is named, though another may be more stable. All four functionals put every checked deposition from a halide, a carbonyl or RuO4 too far uphill, by about half of its enthalpy's mean size, so a lack of growth, or etching, may be false even where they agree.", "doubt": "No calculated solid limits how fast AlH2F, AlH3 and AlHF2 can leave, so that volatility is assumed. AlF or AlF3 or TiF3 leaves as fast as its vapour pressure in the model allows at 275 to 450 °C in rev-vdW-DF2; 375 to 575 °C in r²SCAN+rVV10; 250 to 425 °C in optB88-vdW; 150 to 225 °C in RPBE. That rate is an upper bound, and the pressure can be several powers of ten off, so any etching, onset or end of growth there is unsure. In rev-vdW-DF2 at 375 to 400 °C a dose converts or removes nearly all of the main solid in the one layer within reach, so with a deeper reach it might go on. Near or below the simulated amounts of N*, DFT's layers rebuild the face or react, so their saturation is unsure, and a real face may go on reacting.", "rev-vdW-DF2": {"outcomes": {"50 to 125 °C": "the cycles deposit an excess of the co-reactant's metal, with solid AlF3 favoured; the co-reactant by itself, from the clean face, goes on depositing its own metal", "150 to 250 °C": "the cycles deposit an excess of the co-reactant's metal, off the film's composition, with solid AlF3 favoured; the co-reactant by itself, from the clean face, goes on depositing its own metal", "275 to 350 °C": "the cycles deposit an excess of the co-reactant's metal, off the film's composition, with solid AlN favoured; the co-reactant by itself, from the clean face, goes on depositing its own metal", "375 to 400 °C": "the cycles deposit an excess of the co-reactant's metal, off the film's composition, with solid AlN favoured; a dose converts or removes nearly all of the main solid within reach, so the amounts may depend on that assumed depth; the co-reactant by itself, from the clean face, goes on depositing its own metal", "425 to 650 °C": "the cycles deposit an excess of the co-reactant's metal; a dose converts or removes nearly all of the main solid within reach, so the amounts may depend on that assumed depth; the co-reactant by itself, from the clean face, goes on depositing its own metal"}, "°C": [100, 150, 200, 250, 300, 350, 400], "Ti in a cycle": [0.0096, 0.76, 3.1, 4.7, 2.3, 1.6, 1.4], "Al in a cycle": [380000, 3800000, 13000000, 12000000, 7200000, 1300, 24000], "Ti from the precursor alone": [0, 0, 0, 0, -0.12, "etches all within reach", "etches all within reach"], "atoms from AlH3(N(CH3)3) alone, in one dose after a long exposure of the clean face": [700000, 7500000, 13000000, 12000000, 110, 1900, 25000], "still_changing_in_the_last_cycle": "275 to 400 °C"}, "r²SCAN+rVV10": {"outcomes": {"50 to 150 °C": "the cycles deposit an excess of the co-reactant's metal, with solid AlF3 favoured; the co-reactant by itself, from the clean face, goes on depositing its own metal", "175 to 300 °C": "the cycles deposit an excess of the co-reactant's metal, off the film's composition, with solid AlF3 favoured; the co-reactant by itself, from the clean face, goes on depositing its own metal", "325 to 525 °C": "the cycles deposit an excess of the co-reactant's metal, off the film's composition, with solid AlN favoured; the co-reactant by itself, from the clean face, goes on depositing its own metal", "550 °C": "the cycles deposit an excess of the co-reactant's metal, with solid AlN favoured; a dose converts or removes nearly all of the main solid within reach, so the amounts may depend on that assumed depth; the co-reactant by itself, from the clean face, goes on depositing its own metal", "575 to 650 °C": "the cycles deposit an excess of the co-reactant's metal; a dose converts or removes nearly all of the main solid within reach, so the amounts may depend on that assumed depth; the co-reactant by itself, from the clean face, goes on depositing its own metal"}, "°C": [100, 150, 200, 250, 300, 350, 400], "Ti in a cycle": [0.009, 0.1, 1.5, 3.1, 3.5, 2.0, 1.9], "Al in a cycle": [9200, 18000, 1300000, 12000000, 12000000, 3900, 460], "Ti from the precursor alone": [0, 0, 0, 0, -0.13, 0, 0], "atoms from AlH3(N(CH3)3) alone, in one dose after a long exposure of the clean face": [23000, 360000, 3200000, 670, 92, 150, 540], "still_changing_in_the_last_cycle": "100, 325 to 375 and 425 °C"}, "optB88-vdW": {"outcomes": {"50 to 100 °C": "the cycles deposit an excess of the co-reactant's metal, with solid AlF3 favoured; the co-reactant by itself, from the clean face, goes on depositing its own metal", "125 to 225 °C": "the cycles deposit an excess of the co-reactant's metal, off the film's composition, with solid AlF3 favoured; the co-reactant by itself, from the clean face, goes on depositing its own metal", "250 to 325 °C": "the cycles deposit an excess of the co-reactant's metal, off the film's composition, with solid AlN favoured; the co-reactant by itself, from the clean face, goes on depositing its own metal", "350 to 400 °C": "the cycles deposit an excess of the co-reactant's metal, off the film's composition, with solid AlN favoured; a dose converts or removes nearly all of the main solid within reach, so the amounts may depend on that assumed depth; the co-reactant by itself, from the clean face, goes on depositing its own metal", "425 to 650 °C": "the cycles deposit an excess of the co-reactant's metal; a dose converts or removes nearly all of the main solid within reach, so the amounts may depend on that assumed depth; the co-reactant by itself, from the clean face, goes on depositing its own metal"}, "°C": [100, 150, 200, 250, 300, 350, 400], "Ti in a cycle": [0.034, 2.2, 4.2, 6.2, 3.4, 5.0, 3.7], "Al in a cycle": [160000, 2900000, 13000000, 12000000, 10000, 710, 410], "Ti from the precursor alone": [0, 0, 0, 0.0051, -0.073, "etches all within reach", "etches all within reach"], "atoms from AlH3(N(CH3)3) alone, in one dose after a long exposure of the clean face": [490000, 5500000, 13000000, 320000, 74, 40, 430], "still_changing_in_the_last_cycle": "275 to 400 and 450 to 475 °C"}, "RPBE": {"outcomes": {"50 to 175 °C": "the cycles deposit an excess of the co-reactant's metal; the co-reactant by itself, from the clean face, goes on depositing its own metal", "200 °C": "the cycles deposit an excess of the co-reactant's metal, off the film's composition; the co-reactant by itself, from the clean face, goes on depositing its own metal", "225 to 325 °C": "the cycles deposit an excess of the co-reactant's metal, off the film's composition; a dose converts or removes nearly all of the main solid within reach, so the amounts may depend on that assumed depth; the co-reactant by itself, from the clean face, goes on depositing its own metal", "350 °C": "the cycles deposit an excess of the co-reactant's metal; the co-reactant by itself, from the clean face, goes on depositing its own metal", "375 to 650 °C": "the cycles deposit an excess of the co-reactant's metal; a dose converts or removes nearly all of the main solid within reach, so the amounts may depend on that assumed depth; the co-reactant by itself, from the clean face, goes on depositing its own metal"}, "°C": [100, 150, 200, 250, 300, 350, 400], "Ti in a cycle": [0, 0.019, 1.1, 4.6, 4.6, 0, 0], "Al in a cycle": [320000, 1000000, 1700000, 1900000, 1600000, 1100000, 720000], "Ti from the precursor alone": [0, 0, -0.038, "etches all within reach", "etches all within reach", "etches all within reach", "etches all within reach"], "atoms from AlH3(N(CH3)3) alone, in one dose after a long exposure of the clean face": [320000, 1000000, 1700000, 1900000, 1600000, 1100000, 720000]}, "rev-vdW-DF2, if every adsorbate crowds every other": {"50 to 100 °C": "the cycles deposit an excess of the co-reactant's metal, with solid AlF3 favoured; the co-reactant by itself, from the clean face, goes on depositing its own metal", "125 to 225 °C": "the cycles deposit an excess of the co-reactant's metal, off the film's composition, with solid AlF3 favoured; the co-reactant by itself, from the clean face, goes on depositing its own metal", "250 to 350 °C": "the cycles deposit an excess of the co-reactant's metal, off the film's composition; the co-reactant by itself, from the clean face, goes on depositing its own metal", "375 to 400 °C": "the cycles deposit an excess of the co-reactant's metal, off the film's composition; a dose converts or removes nearly all of the main solid within reach, so the amounts may depend on that assumed depth; the co-reactant by itself, from the clean face, goes on depositing its own metal", "425 °C": "the cycles deposit an excess of the co-reactant's metal; a dose converts or removes nearly all of the main solid within reach, so the amounts may depend on that assumed depth; the co-reactant by itself, from the clean face, goes on depositing its own metal", "450 °C": "the cycles deposit an excess of the co-reactant's metal; the co-reactant by itself, from the clean face, goes on depositing its own metal", "475 to 650 °C": "the cycles deposit an excess of the co-reactant's metal; a dose converts or removes nearly all of the main solid within reach, so the amounts may depend on that assumed depth; the co-reactant by itself, from the clean face, goes on depositing its own metal"}, "rev-vdW-DF2, if a metal atom can join or leave the film with one halogen, as at a kink": {"50 to 100 °C": "the cycles deposit an excess of the co-reactant's metal, with solid AlF3 favoured; the co-reactant by itself, from the clean face, goes on depositing its own metal", "125 to 225 °C": "the cycles deposit an excess of the co-reactant's metal, off the film's composition, with solid AlF3 favoured; the co-reactant by itself, from the clean face, goes on depositing its own metal", "250 to 350 °C": "the cycles deposit an excess of the co-reactant's metal, off the film's composition, with solid AlN favoured; the co-reactant by itself, from the clean face, goes on depositing its own metal", "375 to 400 °C": "the cycles deposit an excess of the co-reactant's metal, off the film's composition, with solid AlN favoured; a dose converts or removes nearly all of the main solid within reach, so the amounts may depend on that assumed depth; the co-reactant by itself, from the clean face, goes on depositing its own metal", "425 to 450 °C": "the cycles deposit an excess of the co-reactant's metal; the co-reactant by itself, from the clean face, goes on depositing its own metal", "475 to 650 °C": "the cycles deposit an excess of the co-reactant's metal; a dose converts or removes nearly all of the main solid within reach, so the amounts may depend on that assumed depth; the co-reactant by itself, from the clean face, goes on depositing its own metal"}}, "one_simulated_cycle": {"about": "Cycle 22 of rev-vdW-DF2's simulation at 150 °C, on each nm². Only the largest amounts are given.", "doses": [{"dose": "TiF4", "gases_given_off_less_taken_up": {"TiF4(g)": -0.76}, "left_after_its_purge": {"Al*": 7.8, "TiF4*": 3.5, "AlF3*": 0.76, "AlF2*": 0.64, "AlF*": 0.59}, "change_in_solids": {"Al(s)": -3.5, "Al3Ti(s)": 0.74}}, {"dose": "AlH3(N(CH3)3)", "gases_given_off_less_taken_up": {"H2(g)": 5800000, "AlH3(N(CH3)3)(g)": -3800000, "N(CH3)3(g)": 3800000, "AlH2F(g)": 2.0, "AlH3(g)": 0.69, "AlHF2(g)": 0.54}, "left_after_its_purge": {"Al*": 7.8, "TiF4*": 3.5, "AlF*": 0.33, "AlF2*": 0.23, "AlF3*": 0.13}, "change_in_solids": {"Al(s)": 3800000}}]}, "simulated_window_up_to_400_°C": {"rev-vdW-DF2": "none", "r²SCAN+rVV10": "none", "optB88-vdW": "none", "RPBE": "none", "agreement": "No functional has one.", "rev-vdW-DF2, if every adsorbate crowds every other": "none", "rev-vdW-DF2, if a metal atom can join or leave the film with one halogen, as at a kink": "none"}}